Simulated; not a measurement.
{"formula": "TiVO4", "space_group": "C2", "property": "magnetic ground state among collinear orders", "method": {"name": "r²SCAN+U (U = 1.4 eV on Ti and 1 eV on V)", "program": "dft", "known_error": "On oxides and halides with a U in our tests, it told rightly whether a magnet has a net moment or is an antiferromagnet in 158 of 184, missed measured ordered moments by 0.3 μB on average, and gave an order to 10 of 11 that really have none. Its competing phases and elements may have used any of our builds. Put on one zero, their energies agreed within 0.13 meV per atom in nine of ten, but about one magnetic run in fifty ended in another state."}, "notes": ["The moments are spins alone, and a site's is that within a sphere whose radius is about 0.4 of its atom's shortest bond.", "A label such as V1 counts that element's sites, in the structure's order.", "A U can give moments to a compound with one d electron that really has none, as it does the metal SrVO₃, and VO₂, whose ions really pair.", "With a U, an order of the d orbitals can distort a crystal far more than it really does."], "caution": "Some of these results are doubtful; see the notes after them.", "values": {"magnetic_order": "ferromagnetic", "kind_of_order_is_decided_in_this_method": false, "net_moment_μB_per_formula_unit": 1.0, "magnetisation_T": 0.17, "site_moments_μB": {"V1": 0.78, "V2": 0.8, "O5": -0.05, "O4": -0.05}, "list_of_orders": [{"order": "parallel spins", "energy_meV_per_magnetic_atom": 0}, {"order": "spins opposed in none of the V1–V2 pairs at 3.72 Å, none at 3.75 Å, none at 3.79 Å, all of the V1–V1 pairs at 5.28 Å and none of the V2–V2 pairs at 5.40 Å", "energy_meV_per_magnetic_atom": 0.6}, {"order": "spins opposed in none of the V1–V2 pairs at 3.72 Å, none at 3.75 Å, none at 3.79 Å, none of the V1–V1 pairs at 5.28 Å and all of the V2–V2 pairs at 5.40 Å", "energy_meV_per_magnetic_atom": 0.6}, {"order": "spins opposed in all of the V1–V2 pairs at 3.72 Å, all at 3.75 Å, all at 3.79 Å, all of the V1–V1 pairs at 5.28 Å and all of the V2–V2 pairs at 5.40 Å", "energy_meV_per_magnetic_atom": 19.2}]}, "structure": {"cell": {"a": 19.88, "b": 5.304, "c": 5.309, "beta": 105.24}, "sites": [["Ti", "2a", 0, 0, 0], ["Ti", "2b", 0, 0.4796, 0.5], ["Ti", "4c", 0.2475, 0.9803, 0.7579], ["V", "4c", 0.1223, 0.7287, 0.8914], ["V", "4c", 0.1274, 0.2326, 0.3908], ["O", "4c", 0.0189, 0.2368, 0.2711], ["O", "4c", 0.025, 0.7366, 0.7749], ["O", "4c", 0.1044, 0.9925, 0.1141], ["O", "4c", 0.1055, 0.4795, 0.5921], ["O", "4c", 0.1436, 0.4891, 0.1314], ["O", "4c", 0.1459, 0.9757, 0.6539], ["O", "4c", 0.225, 0.2316, 0.47], ["O", "4c", 0.2305, 0.7376, 0.9892]], "relaxed_in": "r²SCAN+U (U = 1.4 eV on Ti and 1 eV on V)", "starting_structure": "a calculated one from the Materials Project"}, "ground_state": {"method": "r²SCAN+U", "program": "dft", "energy_above_hull_meV_per_atom": 27}, "notes_on_the_results": {"notes": ["By their coarse meshes of k-points, the list's energies can be several meV off.", "The crystal's relaxation began in space group I-42d with 24 atoms in the primitive cell, and didn't keep that symmetry.", "Another structure of this formula, one from Alexandria in space group C2/m, lies 22 meV per atom below the crystal.", "The magnetic order is undecided, since the lowest states are too close to rank with confidence. One of them has opposed spins and no net moment, and the values are for another. The pairs that O bridges at over 140° are V–O–V at 3.72 to 3.79 Å (156 to 157°).", "This is the lowest state found from 24 collinear starts. The list's distances and energies, per V, are from rougher runs with fewer k-points, on the structure relaxed from parallel spins. With the full k-points, and relaxed only where that promised a gain, the best other state (spins opposed in none of the V1–V2 pairs at 3.72 Å, none at 3.75 Å, none at 3.79 Å, all of V1–V1 at 5.28 Å and all of V2–V2 at 5.40 Å) lies 1.2 meV per V higher. The gap depends on the order: in r²SCAN+U and on the same k-points, another state, with opposed spins and no net moment, has a gap that is 0.11 eV wider. In the rougher runs, an opposed order at +1.2 meV per V has a gap in r²SCAN+U that is 0.19 eV wider than parallel spins'. The list leaves out further states, from +1.2 up.", "The electrons with a U may settle in several states, and this is the lowest that a search found in this cell. The orbitals with a U have less symmetry than the starting structure, and the atoms were free to follow. A run that starts from free atoms' orbitals, with high parallel spins, ends instead in a metal. That lies 9 meV per atom above the lowest state that a search of the orbitals finds, with both on a starting guess that a learned potential had relaxed and DFT hadn't."]}}